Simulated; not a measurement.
{"formula": "Na2C2O4N8·3H2O", "space_group": "C2", "property": "refractive index and optical absorption", "method": {"name": "r²SCAN by independent particles, moved to HSE06's gap, without excitons, local fields, phonons or spin–orbit coupling", "program": "dft", "known_error": "In our tests on 54 crystals with direct gaps over 1.2 eV, it missed the refractive index measured below the gap by 3% on average, while Abbe numbers were about a quarter too high, and absorption near the edge was often only half the measured."}, "notes": ["Local fields, which are strong in a molecule or a molecular ion, would lower the index most along its bonds, and can halve the birefringence, though they hardly changed a carbonate's.", "The onsets share the error of HSE06's gap. In our tests on 150 semiconductors to which it gave 1 to 4 eV, HSE06 missed the measured gap by 0.3 eV on average, and was up to about 1 eV too narrow in ionic ones.", "Coordinates of k are in the reciprocal axes of the conventional cell.", "The remaining notes are on the crystal's structure and ground state.", "The gap in r²SCAN is typically 20 to 30% too narrow, by our tests."], "values": {"refractive_index_at_long_wavelengths": 1.75, "electronic_permittivity": 3.12, "refractive_index_at_589_nm": 1.83, "refractive_index_at_589_nm_by_polarisation": {"at 60° from c": 1.43, "along b": 1.81, "at 21° from a": 2.25}, "birefringence_at_long_wavelengths": 0.671, "birefringence_at_589_nm": 0.823, "abbe_number": 9.7, "onset_of_direct_absorption_at_1_per_μm_eV": 2.95, "onset_above_band_gap_eV": 0.04, "onset_of_direct_absorption_at_10_per_μm_eV": 3.44, "direct_absorption_at_589_nm_per_μm": 0, "efficiency_of_an_ideal_solar_cell_0.5_μm_thick_by_direct_absorption_percent": 3.9}, "structure": {"cell": {"a": 8.803, "b": 12.433, "c": 6.102, "beta": 129.2}, "sites": [["Na", "4c", 0.2286, 0, 0.5855], ["C", "4c", 0.1064, 0.2753, 0.4206], ["O", "2a", 0, 0.5868, 0], ["O", "4c", 0.0937, 0.9613, 0.8202], ["O", "4c", 0.1599, 0.7394, 0.8611], ["O", "4c", 0.2474, 0.1152, 0.2826], ["N", "4c", 0.0524, 0.3721, 0.4602], ["N", "4c", 0.0564, 0.1808, 0.4633], ["N", "4c", 0.2097, 0.2928, 0.3265], ["N", "4c", 0.2353, 0.7123, 0.7481], ["H", "4c", 0.0571, 0.6347, 0.9425], ["H", "4c", 0.1342, 0.8866, 0.8726], ["H", "4c", 0.1565, 1.0028, 0.9919]], "relaxed_in": "r²SCAN", "starting_structure": "a measured one from the Crystallography Open Database"}, "ground_state": {"method": "r²SCAN", "program": "dft", "energy_above_hull_meV_per_atom": 477, "magnetic_order": "none"}, "notes_on_the_results": {"notes": ["Every transition is moved up by 1.15 eV, which makes the least direct gap 2.95 eV, as in HSE06. The band gap in HSE06 is 2.91 eV, and without phonons nothing is absorbed between the two.", "The transition across r²SCAN's least direct gap, at the zone-boundary point k = (0, 1, 0), is weak: its Kane energy 2|p|²/m is 0.01 eV, as a mean over polarisations. The first transition at that point whose mean Kane energy is 1 eV or more lies 1.18 eV higher.", "Some polarisation reaches 1 per μm at 2.95 eV, and each has done so by 3.54 eV. But they don't all reach it at once until 4.14 eV.", "Up to 10 eV, the mean ε₂, smoothed, has 6 peaks, of which the lowest in energy and the most prominent are 0.86 at 3.4 eV, 11 at 4.0 eV, 1.3 at 6.0 eV and 2.7 at 7.2 eV.", "The mean indices, the absorption, its onsets and the efficiency are from n and k averaged over the three principal polarisations, whose permittivities are the eigenvalues of the complex tensor. The electronic permittivity is the mean of those eigenvalues in the static limit, and so needn't be the mean index squared.", "Sunlight (AM1.5G) offers 2.4 mA/cm² above the band gap of 2.91 eV, of which a film 500 nm thick on a mirror, with no reflection at its front, absorbs 1.6. With only the radiative loss of a perfect absorber with that gap, a film's efficiency would be 3.9%.", "At photon energies where a polarisation has a negative ε₁ and an ε₂ under 0.05, it reflects light and hardly absorbs it, so its k counts as zero in the absorption, the onsets and the efficiency."]}, "run_times": {"this_property": ["HSE06 single point with band energies (25 atoms, 45 k-points, bands at 5 k-points): 31 s on 16 vCPUs (AMD EPYC).", "r²SCAN single point with independent-particle optics, 2 runs (25 atoms, 75 k-points): 30 s (1 k-point for the optics, 34 empty bands) and 9.2 min (63 empty bands) on 4 vCPUs (AMD EPYC).", "Together these used 47 vCPU-minutes."]}}